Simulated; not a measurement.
{"formula": "Sr2NiCuAl4", "space_group": "Amm2", "property": "Bader charges", "method": {"name": "r²SCAN, with Bader's analysis of the density", "program": "our DFT code", "known_error": "In our tests on over 100 crystals, our DFT code's and VASP's mean charges of an element differed by 0.01 e in the median, and by about 0.3 e at most, in perchlorates, where our DFT code's match a calculation with all the electrons."}, "notes": ["Sites are numbered by element in the order of the structure's list, and are given only where an element's atoms differ by 0.05 e or more.", "A Bader charge is not an oxidation state: in a salt it's usually smaller, and in an alloy it also counts how the atoms share the space.", "Our own script averages the atoms' charges, and gives any maximum of the density on a bond between two like atoms of a non-metal or metalloid to those atoms.", "Electrons between the atoms, as in an electride, count as an atom's unless the density has a maximum there."], "structure": {"cell": {"a": 7.19, "b": 4.118, "c": 11.485}, "sites": [["Sr", "2a", 0, 0, 0], ["Sr", "2b", 0.5, 0, 0.0878], ["Ni", "2a", 0, 0, 0.2673], ["Cu", "2b", 0.5, 0, 0.8154], ["Al", "4c", 0.182, 0, 0.7274], ["Al", "4c", 0.308, 0, 0.3594]], "relaxed_in": "r²SCAN", "starting_structure": "a calculated one from the Open Quantum Materials Database"}, "values": {"mean_charges_e": {"Sr": 1.31, "Ni": -2.83, "Cu": -2.32, "Al": 0.64}, "charges_of_unlike_sites_e": {"Al1": 0.69, "Al2": 0.58}, "mean_basin_volumes_Å3": {"Sr": 20.6, "Ni": 28.7, "Cu": 27.1, "Al": 18.3}}, "ground_state": {"method": "r²SCAN", "program": "our DFT code", "energy_above_hull_meV_per_atom": 10, "magnetic_order": "none"}, "run_times": {"this_property": ["Our DFT code, r²SCAN single point with Bader charges (8 atoms, 540 k-points): 41 s on 4 vCPUs (AMD EPYC)."]}}